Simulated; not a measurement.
{"formula": "K3SnSe3", "space_group": "P2_1/c", "property": "spin–orbit splittings at the band edges", "method": {"name": "r²SCAN with spin–orbit coupling", "program": "dft", "known_error": "In our tests on 11 semiconductors with no atom heavier than tellurium, r²SCAN's split-off energies were typically 5% under the measured ones (in Carrier and Wei, arXiv:cond-mat/0403409), while its gaps are usually too narrow, and its spin splittings have had only one test against measurement (Sakano et al., arXiv:1205.3005)."}, "notes": ["The bands, and so the gap, were made self-consistent with spin–orbit coupling, with no atom moved.", "The crystal has an inversion, which with time reversal keeps every level twofold, so no band's spins are split.", "Coordinates of k are in the reciprocal axes of the conventional cell.", "The remaining notes are on the crystal's structure and ground state.", "The gap in r²SCAN+rVV10 is typically 20 to 30% too narrow, by our tests."], "caution": "The crystal's structure or ground state is in some doubt; see the notes after the results.", "values": {"r²SCAN_gap_without_the_coupling_eV": 2.12, "r²SCAN_gap_with_the_coupling_eV": 2.1, "valence_top_at": "zone-boundary point k = (0.5, 0, 0)", "conduction_bottom_at": "near k = (0.38, 0, 0.17)", "valence_spin_splitting_meV": 0, "valence_spin_splitting_coefficient_α_eV_Å": 0, "conduction_spin_splitting_meV": 0, "conduction_spin_splitting_coefficient_α_eV_Å": 0}, "structure": {"cell": {"a": 9.016, "b": 12.736, "c": 8.868, "beta": 115.48}, "sites": [["K", "4e", -0.0001, 0.1632, 0.0144], ["K", "4e", 0.2267, 0.5692, 0.2112], ["K", "4e", 0.4376, 0.2112, 0.8138], ["Sn", "4e", 0.3402, 0.5078, 0.8705], ["Se", "4e", 0.1699, 0.1296, 0.4312], ["Se", "4e", 0.2426, 0.6928, 0.8781], ["Se", "4e", 0.3457, 0.0301, 0.0933]], "relaxed_in": "r²SCAN+rVV10", "starting_structure": "a calculated one from the Materials Project"}, "ground_state": {"method": "r²SCAN+rVV10", "program": "dft", "energy_above_hull_meV_per_atom": 0, "magnetic_order": "none"}, "notes_on_the_results": {"notes": ["Without the coupling, neither edge is a threefold level that lies clear of the other bands, so no split-off energy is given.", "The remaining notes are on the crystal's structure and ground state.", "Learned potentials relaxed some other structures of this formula and put them higher, and DFT didn't calculate them, so one may still be lower."]}, "run_times": {"this_property": ["r²SCAN single point (28 atoms, 12 k-points): 27 s on 4 vCPUs (AMD EPYC).", "r²SCAN single point (28 atoms, 48 k-points): 25 s on 16 vCPUs (AMD EPYC).", "r²SCAN single point with band energies, 3 runs (28 atoms, 12 k-points): from 21 s (bands at 18 k-points) to 37 s (bands at 49 k-points) on 16 vCPUs (AMD EPYC), summing to 88 s.", "r²SCAN+SOC single point with band energies (28 atoms, 12 k-points, with a search for the band edges over many further k-points): 42 s on 16 vCPUs (AMD EPYC).", "Together these used 43 vCPU-minutes."]}}